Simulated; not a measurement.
{"formula": "LaAu", "space_group": "Cmcm", "property": "phonon spectrum", "method": {"name": "harmonic phonons by finite displacements in r²SCAN", "program": "The DFT code for the forces and phonopy 4.13 for the interpolation, with our own scripts for the force constants and sums", "known_error": "In our tests on crystals that r²SCAN makes metals without moments, the entropy at 298 K was typically 2% from the measured one and at worst 13% too low (13 crystals), the highest optical frequency at Γ, without any longitudinal shift, typically 4% and at worst 14% (14), and the zone's boundary wasn't tested."}, "notes": ["The force constants are from frozen waves at 12 distinct wavevectors, on a superlattice that is at least 12 Å across.", "The electrons are smeared by 0.15 eV, which weakens any anomaly that comes from the Fermi surface.", "The sums over the modes are given whether or not the crystal survives to each temperature, and leave out anharmonicity, thermal expansion and the electrons' part.", "The k-points can move a metal's low modes far: in our tests a denser mesh raised one by half in one metal, and made a large imaginary one real in another.", "An instability that the Fermi surface causes between the calculated wavevectors could be missed, as could a weak one to a uniform strain.", "The Debye temperature is that of a Debye spectrum with the same mean frequency, and can lie far from the usual one, which rests on the sound waves.", "The dispersion's lines are in the reciprocal axes of the conventional cell, and run from Γ up to the wave that doubles the primitive cell. A point with * is interpolated, which is least sure for the lowest branches, and can make a real mode imaginary.", "Wavevectors q are in the reciprocal axes of the conventional cell. After ≡ comes the shortest equivalent one.", "The values leave out spin–orbit coupling."], "values": {"has_imaginary_modes": false, "highest_frequency_cm-1": 123, "optical_frequencies_at_gamma_cm-1": [60, 65, 69, 76, 85, 97, 101, 111, 121], "frequencies_at_zone_boundary_cm-1": {"q = (1, 0, 0) ≡ (0, 1, 0)": [22, 43, 47, 50, 67, 74, 81, 97, 100, 103, 104, 106], "q = (1/2, 1/2, 1/2)": [39, 39, 59, 59, 64, 64, 88, 88, 107, 107, 116, 116], "q = (1/2, 1/2, 0)": [45, 61, 65, 71, 72, 78, 83, 85, 92, 100, 121, 121], "q = (0, 0, 1/2)": [51, 51, 58, 58, 74, 74, 86, 86, 101, 101, 109, 109], "q = (1, 0, 1/2) ≡ (0, 1, 1/2)": [60, 60, 62, 62, 63, 63, 76, 76, 88, 88, 123, 123]}, "dispersion_cm-1": {"(ζ, 0, 0)": {"ζ = 0": [0, 0, 0, 60, 65, 69, 76, 85, 97, 101, 111, 121], "ζ = 1/4*": [21, 41, 54, 68, 69, 73, 78, 92, 98, 103, 103, 118], "ζ = 1/2": [49, 57, 64, 70, 77, 78, 80, 85, 91, 104, 116, 121], "ζ = 3/4*": [48, 56, 57, 64, 68, 75, 84, 94, 98, 101, 107, 113], "ζ = 1": [22, 43, 47, 50, 67, 74, 81, 97, 100, 103, 104, 106]}, "(0, ζ, 0)": {"ζ = 0": [0, 0, 0, 60, 65, 69, 76, 85, 97, 101, 111, 121], "ζ = 1/4*": [5, 13, 22, 58, 64, 70, 77, 87, 97, 100, 110, 120], "ζ = 1/2": [12, 25, 43, 54, 60, 72, 79, 92, 98, 98, 108, 117], "ζ = 3/4*": [19, 36, 49, 55, 59, 74, 81, 98, 99, 99, 105, 112], "ζ = 1": [22, 43, 47, 50, 67, 74, 81, 97, 100, 103, 104, 106]}, "(0, 0, ζ)": {"ζ = 0": [0, 0, 0, 60, 65, 69, 76, 85, 97, 101, 111, 121], "ζ = 1/8*": [15, 16, 27, 62, 67, 68, 76, 87, 98, 100, 111, 119], "ζ = 1/4*": [29, 32, 50, 65, 66, 71, 76, 92, 98, 99, 110, 117], "ζ = 3/8*": [41, 46, 59, 65, 67, 74, 79, 93, 99, 100, 107, 113], "ζ = 1/2": [51, 51, 58, 58, 74, 74, 86, 86, 101, 101, 109, 109]}}, "density_of_states": {"bin_width_cm-1": 10, "percent_of_modes": [0, 1, 1, 4, 7, 11, 18, 12, 11, 10, 12, 12, 1]}, "mean_frequency_cm-1": 79, "mean_frequency_by_element_cm-1": {"La": 90, "Au": 67}, "debye_temperature_of_the_mean_frequency_K": 151, "widest_gap_cm-1": 0, "zero_point_energy_meV_per_atom": 14.6, "vibrational_free_energy_meV_per_atom": {"50 K": 13, "100 K": 3, "200 K": -32, "298 K": -79, "600 K": -268, "1000 K": -579}, "vibrational_entropy_J_per_K_mol_atoms": {"50 K": 11.0, "100 K": 24.8, "200 K": 41.0, "298 K": 50.8, "600 K": 68.1, "1000 K": 80.8}, "isochoric_heat_capacity_J_per_K_mol_atoms": {"50 K": 16.5, "100 K": 22.3, "200 K": 24.2, "298 K": 24.6, "600 K": 24.9, "1000 K": 24.9}, "isochoric_specific_heat_at_298_K_J_per_g_K": 0.147, "mean_on_site_force_constant_N_per_m": {"La": 72, "Au": 56}, "rms_displacement_along_one_axis_at_298_K_Å": {"La": 0.104, "Au": 0.111}, "rms_displacement_along_one_axis_at_0_K_Å": {"La": 0.039, "Au": 0.038}, "rms_displacement_by_axis_at_298_K_Å": {"La": {"a": 0.104, "b": 0.103, "c": 0.103}, "Au": {"a": 0.116, "b": 0.114, "c": 0.102}}}, "structure": {"cell": {"a": 3.992, "b": 11.548, "c": 4.811}, "sites": [["La", "4c", 0, 0.1349, 0.25], ["Au", "4c", 0, 0.4127, 0.25]], "relaxed_in": "r²SCAN", "starting_structure": "a calculated one from the Materials Project"}, "ground_state": {"method": "r²SCAN", "program": "dft", "energy_above_hull_meV_per_atom": 0, "magnetic_order": "none"}, "notes_on_the_results": {"notes": ["The zone's boundary is listed only where a wave doubles the cell. The softest mode there has 63% of its kinetic energy on Au and 37% on La, and moves the atoms mostly along a. Au moves furthest.", "The spectrum has no gap wider than 6 cm⁻¹."]}, "run_times": {"this_property": ["r²SCAN single point, 43 runs: from 28 s (4 atoms, 1,536 k-points) to 2.7 min (16 atoms, 384 k-points) on 16 vCPUs (AMD EPYC), summing to 69 min.", "phonopy, phonon spectrum and thermal properties from given force constants (4 atoms): 1 s on 4 vCPUs (Intel Xeon).", "phonopy, phonon density of states from given force constants (4 atoms): 1 s on 4 vCPUs (Intel Xeon).", "phonopy, phonon dispersion from given force constants (4 atoms): 1 s on 4 vCPUs (Intel Xeon).", "Together these used 18 vCPU-hours."]}}